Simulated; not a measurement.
{"formula": "SrRu4As12", "space_group": "Im-3", "property": "Mössbauer parameters", "of": {"nucleus": "99Ru"}, "method": {"name": "r²SCAN", "program": "dft", "known_error": "In our tests its isomer shifts missed 11 measured ones by 0.06 mm/s on average, of a range of 1.9."}, "notes": ["The parameters are for atoms at rest. Velocities are for the γ ray of 89.4 keV. The coupling is eQVzz, for the excited level's tabulated quadrupole moment Q of +231 mb (Stone, IAEA, INDC(NDS)-0833, 2021).", "The isomer shift is against Ru metal, from the density at the nucleus by a straight line that is fitted to the measured shifts of 11 sites. Four of those are complex ions, which we calculated in salts of our own choice. We haven't compared this nucleus's calculated couplings with measured ones."], "values": {"sites": {"Ru": {"isomer_shift_mm_per_s": -0.39, "quadrupole_coupling_mm_per_s": 0.54, "Vzz_1e21_V_per_m2": 6.99, "asymmetry": 0, "Vzz_axis": "along ⟨111⟩"}}}, "structure": {"cell": {"a": 8.555}, "sites": [["Sr", "2a", 0, 0, 0], ["Ru", "8c", 0.25, 0.25, 0.25], ["As", "24g", 0, 0.1502, 0.3522]], "relaxed_in": "r²SCAN", "starting_structure": "a calculated one from the Alexandria database"}, "ground_state": {"method": "r²SCAN", "program": "dft", "energy_above_hull_meV_per_atom": 11, "magnetic_order": "none"}, "notes_on_the_results": {"notes": ["By Löwdin's projections, Ru's d orbitals hold 7.48 electrons, and dxy + dx²−y² − (dxz + dyz)/2 − dz² is −0.06, with z along the axis of Vzz. These counts move charge from anions to cations, so they compare only between sites with like neighbours, and to about 0.03 electron. A positive imbalance makes Vzz more positive, but uneven p orbitals, which aren't counted, often outweigh it."]}, "run_times": {"this_property": ["r²SCAN single point with electric field gradients (17 atoms, 9×9×9 k-mesh): 12 s on 16 vCPUs (AMD EPYC).", "r²SCAN single point with electric field gradients (17 atoms, 256 k-points): 28 s on 4 vCPUs (Intel Xeon).", "r²SCAN single point (17 atoms, 256 k-points): 56 s on 4 vCPUs (Intel Xeon).", "Together these used 8.8 vCPU-minutes."]}}